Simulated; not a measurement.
{"molecule": "Co(allyl)(CO)", "what": "How (allyl)(carbonyl)cobalt ionises, takes up an electron and breaks into ions, in the gas", "formula": "C4H5CoO", "ligands": {"allyl": "allyl", "CO": "carbonyl"}, "about": "Each species is calculated as one molecule in vacuum, in its lowest form found. Molecules are chosen to fill series, and some have never been made.", "series": ["The ions of M(allyl)(CO), in the gas", "The ions of Co(CO)X, in the gas", "The ions of Co(allyl)(CO)ₙ, in the gas", "Ions by the loss of allyl from M(allyl)(CO), in the gas", "Ions by the loss of X from Co(CO)X, in the gas", "Ions by the loss of allyl from Co(allyl)(CO)ₙ, in the gas", "Ions by the loss of CO from M(allyl)(CO), in the gas", "Ions by the loss of CO from Co(CO)X, in the gas", "Ions by the loss of CO from Co(allyl)(CO)ₙ, in the gas"], "method": {"program": "PySCF 2.15.1, with density fitting. Our own code converges most of its orbitals, by direct minimisation, moves the atoms, and does some of its sums in a faster order.", "structures": "Relaxed in ωB97X-D3(BJ) and def2-TZVP (def2-SVP on C and H past 12 atoms), with core potentials beyond Kr, and with diffuse s and p functions for an anion. Differences of its forces gave the harmonic vibrations. Hirshfeld's charges and spins rest on spherical, spin-restricted Hartree–Fock atoms in their ground configurations, with fractional fillings.", "search": "A neutral's shapes, conformers and spins were searched with the learned potential OrbMol-v2, and then with DFT. Each ion was relaxed in its likely spins, first in def2-SVP, from the neutral's structure, from forms that the potential proposed and, with up to 8 atoms, from stretched and bent ones. It's the lowest form that any start reached, even if its bonds changed. Other isomers weren't searched for, and may lie lower.", "energies": "Differences of single points on those structures, with all electrons and scalar relativity (X2C), in x2c-TZVPPall with diffuse s, p and d functions (on H, x2c-TZVPall with a diffuse s). Each electronic state is the lowest found in ωB97X-D3(BJ), and the other methods start from it. Open shells are unrestricted, and so is a singlet where that was found to lower it. The main method is ωB97M-V, whose VV10 term is added after convergence, and B2GP-PLYP is a double hybrid. Each species has the spin that is lowest in ωB97M-V, unless all three other functionals put another lower. PBE0, and r²SCAN more so, tend to spread a hole or an extra electron too widely, which makes such ions too stable. An anion counts only if it holds its electron, in ωB97M-V and at its own structure, since the energy of one that doesn't depends on the basis.", "CCSD(T)": "On BHandHLYP's determinant of the same state, in x2c-QZVPPall with diffuse s to f functions (on H, x2c-TZVPPall with diffuse s and p). The empty orbitals are cut to the natural ones with fillings over about 10⁻⁴, and MP2 adds the rest. The valence is correlated, with the outer core of groups 1 to 12 and the filled d shell of groups 13 and 14. It isn't extrapolated to a complete basis.", "shared_terms": "Every method's value includes the same spin–orbit shift, from two-component X2C with Boettger's screening, in a split-valence basis, with 30% exact and 70% non-collinear Slater exchange, whose spin part is scaled where a transition metal's spin would otherwise change. In tests that scaling itself lowered a state by up to 0.14 eV (2% of an ionisation energy), and which states had it isn't recorded. The shift can also miss much of a degenerate level's lowering, which matters most in small radicals of heavy metals. Adiabatic values and thresholds are for 0 K, with the same unscaled zero-point energies. Vertical ones have none. An affinity is positive where the anion lies below the neutral.", "neutrals_whose_search_was_refined_in_PBE0-D3(BJ)_in_dft": ["allyl", "Co(allyl)", "CO"]}, "checks_against_measurements": ["On 24 measured vertical ionisation energies of transition metals' compounds (d⁰ and d¹⁰ halides and oxides, metallocenes and two carbonyls), ωB97M-V is off by a mean of 0.22 eV (2.3%), which passes the limit of 5% that was set beforehand, as do its trends. It had no case like this one, so this counts as unchecked.", "On 23 measured adiabatic ionisation energies of transition metals' compounds (small oxides, carbonyls, Cp compounds and three monofluorides), ωB97M-V is off by a mean of 0.22 eV (2.9%), which passes the limit of 5% that was set beforehand, as do its trends. It had no case like this one, so this counts as unchecked.", "On 36 measured adiabatic electron affinities of transition metals' compounds (mostly oxides and carbonyls, with only two halides), ωB97M-V is off by a mean of 0.20 eV (9.8%), which passes the limit of 12% that was set beforehand, as do its trends. It had no case like this one, so this counts as unchecked.", "On 14 measured vertical detachment energies (two thirds of them of metal halides' closed-shell anions), ωB97M-V is off by a mean of 0.13 eV (2.7%), but that is too few to judge. It gave no value for 1 more. Its mean signed error is -2.0%, and its largest is 0.22 eV. Its differences between related molecules are 17% off, and 5 of the 5 that are clearly not zero have the right sign. The other methods' mean errors are PBE0-D3(BJ) 11.1% on 14, r²SCAN-D4 15.0% on 14, B2GP-PLYP-D3(BJ) 5.4% on 14, CCSD(T) 1.2% on 14.", "On 16 measured thresholds of dissociative ionisation (of halomethanes, three hydrides and three carbonyls), ωB97M-V is off by a mean of 0.25 eV (2.1%), which passes the limit of 3% that was set beforehand, as do its trends. It had no case like this one, so this counts as unchecked.", "Vertical affinities and the other thresholds have no check of their own."], "check_of_the_search": "120 of these molecules, of up to 25 atoms, were drawn at random and calculated again from other starts, with twice the search. Of 63 main-group ones, 59 kept their ionisation energies and adiabatic affinity within 0.05 eV (about 0.5% of an ionisation energy), and in 1 a value changed by over 0.2 eV or only one search found the ion. Of 57 with a transition metal, 54 kept their ionisation energies and adiabatic affinity within 0.05 eV (about 0.5% of an ionisation energy), and in none a value changed by over 0.2 eV or only one search found the ion.", "check_in_a_second_code": "Psi4 1.11 repeated ωB97M-V's single points for 56 small molecules drawn at random, from its own first guess and with no search for the electronic state. Of 99 adiabatic ionisation energies and affinities, 88 agree within 0.02 eV (about 0.2% of an ionisation energy, or 1% of an affinity), and 9 differ by over 0.1 eV. In 8 of those Psi4's total energies are the higher, as they would be if it stopped in a higher state. The median difference is 0.3 meV. ", "doubts": ["Some of these results are doubtful; see the notes after them."], "ionisation": {"vertical_ionisation_energy": {"eV": {"ωB97M-V": 6.99, "PBE0-D3(BJ)": 7.08, "r²SCAN-D4": 7.15, "B2GP-PLYP-D3(BJ)": 7.22, "CCSD(T)": 7.08}, "agreement": "They agree on its sign, and span 0.23 eV (3% of ωB97M-V's).", "of_which_eV": {"spin–orbit": 0.0}}, "adiabatic_ionisation_energy": {"eV": {"ωB97M-V": 6.77, "PBE0-D3(BJ)": 6.92, "r²SCAN-D4": 7.02, "B2GP-PLYP-D3(BJ)": 7.09, "CCSD(T)": 6.85}, "agreement": "They agree on its sign, and span 0.32 eV (5% of ωB97M-V's).", "of_which_eV": {"zero-point": 0.03, "spin–orbit": 0.0}}, "the_ion's_relaxation_from_the_neutral's_structure_in_ωB97M-V_eV": -0.25, "the_orbital_that_is_emptied_in_ωB97M-V": {"percent_on": {"C 2p": 71, "Co 3d": 12, "Co 4s": 9, "beyond the free atoms' filled and partly filled shells": 4}, "rms_radius_Å": 2.0, "without_that_electron_it_is_a": "doublet"}}, "attachment": {"vertical_electron_affinity": {"eV": {"ωB97M-V": 0.49, "PBE0-D3(BJ)": 0.48, "r²SCAN-D4": 0.75, "B2GP-PLYP-D3(BJ)": 0.05, "CCSD(T)": 0.65}, "agreement": "They leave its sign open, as one is within 0.05 eV of zero, and span 0.70 eV (143% of ωB97M-V's).", "of_which_eV": {"spin–orbit": 0.0}}, "adiabatic_electron_affinity": {"eV": {"ωB97M-V": 0.98, "PBE0-D3(BJ)": 0.99, "r²SCAN-D4": 1.25, "B2GP-PLYP-D3(BJ)": 0.76, "CCSD(T)": 1.28}, "agreement": "They agree on its sign, and span 0.52 eV (53% of ωB97M-V's).", "of_which_eV": {"zero-point": 0.04, "spin–orbit": 0.0}}, "anion's_vertical_detachment_energy": {"eV": {"ωB97M-V": 1.44, "PBE0-D3(BJ)": 1.48, "r²SCAN-D4": 1.62, "B2GP-PLYP-D3(BJ)": 1.29, "CCSD(T)": 1.69}, "agreement": "They agree on its sign, and span 0.40 eV (28% of ωB97M-V's).", "of_which_eV": {"spin–orbit": 0.0}}, "the_ion's_relaxation_from_the_neutral's_structure_in_ωB97M-V_eV": -0.44, "the_extra_electron's_orbital_in_the_relaxed_anion_in_ωB97M-V": {"percent_on": {"Co 3d": 95}, "rms_radius_Å": 0.8, "without_that_electron_it_is_a": "triplet"}}, "breaking": {"a_threshold_is": "The least energy that an electron has to bring, for two parts at rest in their lowest forms. An ion can appear later than that, since no barrier or rate of breaking is calculated, and attachment happens only at the molecule's resonances, which aren't calculated either. A negative threshold means that the step gives out energy. To break a bond into neutrals or an ion pair, an electron usually has to excite the molecule first, which can take several eV more than the energy given. Only the breaks that are listed were calculated, and another, such as one within a ligand or the loss of H2 or HX, may need less.", "breaks": [{"parts": [{"species": "Co(CO)", "name": "carbonylcobalt", "spins": {"Co(CO)": "doublet", "Co(CO)⁺": "triplet", "Co(CO)⁻": "triplet"}, "in_ωB97M-V_eV": {"adiabatic ionisation energy": 6.61, "adiabatic electron affinity": 0.61}}, {"species": "allyl", "name": "allyl radical", "spins": {"allyl": "doublet", "allyl⁺": "singlet", "allyl⁻": "singlet"}, "in_ωB97M-V_eV": {"adiabatic ionisation energy": 8.01, "adiabatic electron affinity": 0.49}}], "thresholds": [{"bond dissociation energy at 0 K": "Co(allyl)(CO) → Co(CO) + allyl", "eV": {"ωB97M-V": 2.65, "PBE0-D3(BJ)": 2.68, "r²SCAN-D4": 2.69, "B2GP-PLYP-D3(BJ)": 2.92, "CCSD(T)": 2.85}, "agreement": "They agree on its sign, and span 0.27 eV (10% of ωB97M-V's).", "of_which_eV": {"zero-point": -0.1, "spin–orbit": 0.0}}, {"dissociative ionisation": "e⁻ + Co(allyl)(CO) → Co(CO)⁺ + allyl + 2 e⁻", "eV": {"ωB97M-V": 9.26, "PBE0-D3(BJ)": 9.47, "r²SCAN-D4": 9.97, "B2GP-PLYP-D3(BJ)": 9.57, "CCSD(T)": 9.79}, "agreement": "They agree on its sign, and span 0.71 eV (8% of ωB97M-V's).", "of_which_eV": {"zero-point": -0.1, "spin–orbit": 0.0}, "dissociation_energy_of_Co(allyl)(CO)⁺_into_these_in_ωB97M-V_eV": 2.49}, {"dissociative ionisation": "e⁻ + Co(allyl)(CO) → Co(CO) + allyl⁺ + 2 e⁻", "eV": {"ωB97M-V": 10.66, "PBE0-D3(BJ)": 10.87, "r²SCAN-D4": 11.0, "B2GP-PLYP-D3(BJ)": 10.89, "CCSD(T)": 10.94}, "agreement": "They agree on its sign, and span 0.34 eV (3% of ωB97M-V's).", "of_which_eV": {"zero-point": -0.04, "spin–orbit": 0.0}, "dissociation_energy_of_Co(allyl)(CO)⁺_into_these_in_ωB97M-V_eV": 3.88}, {"dissociative attachment": "e⁻ + Co(allyl)(CO) → Co(CO)⁻ + allyl", "eV": {"ωB97M-V": 2.03, "PBE0-D3(BJ)": 1.88, "r²SCAN-D4": 1.69, "B2GP-PLYP-D3(BJ)": 2.12, "CCSD(T)": 1.89}, "agreement": "They agree on its sign, and span 0.43 eV (21% of ωB97M-V's).", "of_which_eV": {"zero-point": -0.12, "spin–orbit": -0.01}, "dissociation_energy_of_Co(allyl)(CO)⁻_into_these_in_ωB97M-V_eV": 3.01}, {"dissociative attachment": "e⁻ + Co(allyl)(CO) → Co(CO) + allyl⁻", "eV": {"ωB97M-V": 2.16, "PBE0-D3(BJ)": 2.28, "r²SCAN-D4": 2.36, "B2GP-PLYP-D3(BJ)": 2.46, "CCSD(T)": 2.38}, "agreement": "They agree on its sign, and span 0.30 eV (14% of ωB97M-V's).", "of_which_eV": {"zero-point": -0.18, "spin–orbit": 0.0}, "dissociation_energy_of_Co(allyl)(CO)⁻_into_these_in_ωB97M-V_eV": 3.14}, {"ion pair": "e⁻ + Co(allyl)(CO) → Co(CO)⁺ + allyl⁻ + e⁻", "eV": {"ωB97M-V": 8.77, "PBE0-D3(BJ)": 9.07, "r²SCAN-D4": 9.63, "B2GP-PLYP-D3(BJ)": 9.1, "CCSD(T)": 9.32}, "agreement": "They agree on its sign, and span 0.86 eV (10% of ωB97M-V's).", "of_which_eV": {"zero-point": -0.18, "spin–orbit": 0.0}}]}, {"parts": [{"species": "Co(allyl)", "name": "(allyl)cobalt", "spins": {"Co(allyl)": "triplet", "Co(allyl)⁺": "doublet", "Co(allyl)⁻": "quartet"}, "in_ωB97M-V_eV": {"adiabatic ionisation energy": 6.6, "adiabatic electron affinity": 0.64}}, {"species": "CO", "name": "carbon monoxide", "spins": {"CO": "singlet", "CO⁺": "doublet"}, "in_ωB97M-V_eV": {"adiabatic ionisation energy": 14.21}, "notes": ["No form of CO⁻ was found that holds its electron and lies less than 1 eV above CO, in ωB97X-D3(BJ) and without zero-point energy."]}], "thresholds": [{"bond dissociation energy at 0 K": "Co(allyl)(CO) → Co(allyl) + CO", "eV": {"ωB97M-V": 1.68, "PBE0-D3(BJ)": 2.03, "r²SCAN-D4": 2.47, "B2GP-PLYP-D3(BJ)": 2.09, "CCSD(T)": 2.01}, "agreement": "They agree on its sign, and span 0.79 eV (47% of ωB97M-V's).", "of_which_eV": {"zero-point": -0.11, "spin–orbit": -0.05}}, {"dissociative ionisation": "e⁻ + Co(allyl)(CO) → Co(allyl)⁺ + CO + 2 e⁻", "eV": {"ωB97M-V": 8.28, "PBE0-D3(BJ)": 8.62, "r²SCAN-D4": 9.01, "B2GP-PLYP-D3(BJ)": 8.8, "CCSD(T)": 8.57}, "agreement": "They agree on its sign, and span 0.73 eV (9% of ωB97M-V's).", "of_which_eV": {"zero-point": -0.07, "spin–orbit": 0.0}, "dissociation_energy_of_Co(allyl)(CO)⁺_into_these_in_ωB97M-V_eV": 1.51}, {"dissociative ionisation": "e⁻ + Co(allyl)(CO) → Co(allyl) + CO⁺ + 2 e⁻", "eV": {"ωB97M-V": 15.9, "PBE0-D3(BJ)": 16.01, "r²SCAN-D4": 16.3, "B2GP-PLYP-D3(BJ)": 16.12, "CCSD(T)": 16.01}, "agreement": "They agree on its sign, and span 0.40 eV (3% of ωB97M-V's).", "of_which_eV": {"zero-point": -0.1, "spin–orbit": -0.05}, "dissociation_energy_of_Co(allyl)(CO)⁺_into_these_in_ωB97M-V_eV": 9.12}, {"dissociative attachment": "e⁻ + Co(allyl)(CO) → Co(allyl)⁻ + CO", "eV": {"ωB97M-V": 1.04, "PBE0-D3(BJ)": 1.25, "r²SCAN-D4": 1.55, "B2GP-PLYP-D3(BJ)": 2.04, "CCSD(T)": 1.23}, "agreement": "They agree on its sign, and span 1.00 eV (96% of ωB97M-V's).", "of_which_eV": {"zero-point": -0.14, "spin–orbit": -0.01}, "dissociation_energy_of_Co(allyl)(CO)⁻_into_these_in_ωB97M-V_eV": 2.01}, {"ion pair": "e⁻ + Co(allyl)(CO) → Co(allyl)⁻ + CO⁺ + e⁻", "eV": {"ωB97M-V": 15.25, "PBE0-D3(BJ)": 15.23, "r²SCAN-D4": 15.38, "B2GP-PLYP-D3(BJ)": 16.06, "CCSD(T)": 15.23}, "agreement": "They agree on its sign, and span 0.83 eV (5% of ωB97M-V's).", "of_which_eV": {"zero-point": -0.14, "spin–orbit": -0.01}}]}], "notes": ["In ωB97M-V the lowest dissociative ionisation here is e⁻ + Co(allyl)(CO) → Co(allyl)⁺ + CO + 2 e⁻, at 8.28 eV. It's the lowest in the other methods too.", "In ωB97M-V the lowest dissociative attachment here is e⁻ + Co(allyl)(CO) → Co(allyl)⁻ + CO, at 1.04 eV. It's the lowest in the other methods too."]}, "structures": [{"species": "Co(allyl)(CO)", "spin": "triplet", "⟨S²⟩_in_ωB97M-V": 2.03, "spins_relaxed": ["singlet", "triplet"], "electronic_energies_of_other_low_spins_over_this_one_eV": {"singlet": {"ωB97M-V": 0.4, "PBE0-D3(BJ)": 0.45, "r²SCAN-D4": 0.35, "B2GP-PLYP-D3(BJ)": 0.5, "note": "This is a mixture of spins (⟨S²⟩ is 0.80 in ωB97M-V), so the pure singlet's gap may differ much. It's probably about twice as large."}}, "starts_relaxed": {"by the learned potential": 82, "by DFT": 2}, "in_ωB97X-D3(BJ)": {"parts": [{"part": "Co", "count": 1, "Hirshfeld_charge_e": 0.2, "Hirshfeld_spin": 1.89}, {"part": "allyl", "count": 1, "distances_Å": {"Co–C": [2.056, 2.071, 2.189]}, "Hirshfeld_charge_e": -0.18, "Hirshfeld_spin": 0.1}, {"part": "CO", "count": 1, "distances_Å": {"Co–C": 1.807}, "Hirshfeld_charge_e": -0.02, "Hirshfeld_spin": 0.01}], "angles_degrees": {"C–Co–allyl": [143]}, "zero_point_energy_eV": 2.115, "atoms_Å": "Co 0.000 0.000 0.000; C -1.837 -0.052 -1.191; C -0.803 -0.837 -1.697; C -0.120 -1.836 -0.952; H -2.232 0.769 -1.774; H -2.487 -0.441 -0.409; H -0.326 -0.492 -2.614; H 0.701 -2.363 -1.422; H -0.687 -2.422 -0.228; C -0.026 1.508 0.996; O -0.105 2.476 1.589"}}, {"species": "Co(allyl)(CO)⁺", "spin": "doublet", "⟨S²⟩_in_ωB97M-V": 0.99, "spins_relaxed": ["doublet", "quartet"], "electronic_energies_of_other_low_spins_over_this_one_eV": {"quartet": {"ωB97M-V": 0.36, "PBE0-D3(BJ)": 0.29, "r²SCAN-D4": 0.46, "B2GP-PLYP-D3(BJ)": 0.23}}, "starts_relaxed": {"by the learned potential": 44, "by DFT": 4}, "in_ωB97X-D3(BJ)": {"parts": [{"part": "Co", "count": 1, "Hirshfeld_charge_e": 0.43, "Hirshfeld_spin": 1.4}, {"part": "allyl", "count": 1, "distances_Å": {"Co–C": [2.044, 2.052, 2.101]}, "Hirshfeld_charge_e": 0.37, "Hirshfeld_spin": -0.38}, {"part": "CO", "count": 1, "distances_Å": {"Co–C": 1.897}, "Hirshfeld_charge_e": 0.2, "Hirshfeld_spin": -0.02}], "angles_degrees": {"C–Co–allyl": [135]}, "zero_point_energy_eV": 2.146, "atoms_Å": "Co 0.000 0.000 0.000; C -1.821 -0.016 -0.927; C -0.904 -0.810 -1.655; C -0.242 -1.836 -0.993; H -2.210 0.900 -1.354; H -2.433 -0.475 -0.150; H -0.525 -0.451 -2.609; H 0.598 -2.343 -1.454; H -0.717 -2.345 -0.153; C -0.204 1.613 0.976; O -0.392 2.573 1.523"}}, {"species": "Co(allyl)(CO)⁻", "spin": "doublet", "⟨S²⟩_in_ωB97M-V": 0.87, "spins_relaxed": ["doublet", "quartet"], "starts_relaxed": {"by the learned potential": 40, "by DFT": 5}, "in_ωB97X-D3(BJ)": {"parts": [{"part": "Co", "count": 1, "Hirshfeld_charge_e": -0.09, "Hirshfeld_spin": 1.26}, {"part": "allyl", "count": 1, "distances_Å": {"Co–C": [2.013, 2.164, 2.164]}, "Hirshfeld_charge_e": -0.52, "Hirshfeld_spin": 0.0}, {"part": "CO", "count": 1, "distances_Å": {"Co–C": 1.704}, "Hirshfeld_charge_e": -0.38, "Hirshfeld_spin": -0.26}], "angles_degrees": {"C–Co–allyl": [166]}, "zero_point_energy_eV": 2.074, "atoms_Å": "Co 0.000 0.000 0.000; C 0.057 -0.539 -2.095; C -0.768 -1.348 -1.283; C -1.880 -0.938 -0.514; H 0.909 -0.989 -2.593; H -0.334 0.362 -2.562; H -0.382 -2.347 -1.062; H -2.393 -1.670 0.100; H -2.477 -0.080 -0.814; C 0.602 1.204 1.044; O 1.024 2.025 1.770"}}], "notes_on_the_results": {"doubts": ["ωB97M-V is 0.55 eV from CCSD(T) for e⁻ + Co(allyl)(CO) → Co(CO)⁺ + allyl⁻ + e⁻ (and over 0.35 eV for 1 more threshold), so the main value is unsure.", "CCSD(T) is unsure, since its triples move it by 0.74 eV for e⁻ + Co(allyl)(CO) → Co(CO)⁺ + allyl + 2 e⁻.", "The double hybrid lies 0.68 eV outside the other functionals' range for e⁻ + Co(allyl)(CO) → Co(allyl)⁻ + CO⁺ + e⁻. Either side may be wrong, as where one determinant describes a species badly.", "In ωB97M-V, Co(allyl)(CO)⁺ is a mixture of spins (⟨S²⟩ is 0.99, against 0.75 for a pure doublet), and no energy is corrected for that.", "In the reference determinant of CCSD(T), Co(allyl)(CO)⁻ is a mixture of spins (⟨S²⟩ is 1.27, against 0.75 for a pure doublet), which makes CCSD(T) and B2GP-PLYP-D3(BJ) less sure.", "In ωB97M-V, Co(CO) is a mixture of spins (⟨S²⟩ is 0.99, against 0.75 for a pure doublet), and no energy is corrected for that.", "In ωB97M-V, Co(CO)⁻ is a mixture of spins (⟨S²⟩ is 2.25, against 2.00 for a pure triplet), and no energy is corrected for that.", "In ωB97M-V, Co(allyl)⁺ is a mixture of spins (⟨S²⟩ is 1.15, against 0.75 for a pure doublet), and no energy is corrected for that.", "The methods disagree on the spin of Co(allyl)⁻: the doublet is lower in B2GP-PLYP-D3(BJ), by up to 0.48 eV. The relaxed Co(allyl)⁻ is taken as the quartet in every method.", "In B2GP-PLYP-D3(BJ), Co(allyl)⁻ slid away from the electronic state that it started in.", "In ωB97M-V, Co(allyl)(CO)⁺ at the neutral's structure is a mixture of spins (⟨S²⟩ is 1.19, against 0.75 for a pure doublet), and no energy is corrected for that.", "In the reference determinant of CCSD(T), Co(allyl)(CO)⁻ at the neutral's structure is a mixture of spins (⟨S²⟩ is 1.55, against 0.75 for a pure doublet), which makes CCSD(T) and B2GP-PLYP-D3(BJ) less sure.", "In B2GP-PLYP-D3(BJ), Co(allyl)(CO)⁻ at the neutral's structure slid away from the electronic state that it started in.", "The lowest state of Co(allyl)(CO) at the anion's structure differs from the anion's by more than one electron's orbital, so a spectrum's first strong band may be another's."]}, "run_times": ["search over shapes, conformers and spins, with the learned potential OrbMol-v2, 2 runs (3 to 11 atoms): 10 to 93 s each on 4 vCPUs (AMD EPYC).", "ωB97X-D3(BJ) relaxations of a neutral species, with its vibrations, and its single points in four functionals and with spin–orbit coupling, and its ions at that structure, its Hartree–Fock orbitals and its dipole in small fields, in PySCF (11 atoms): 1,344 s on 8 vCPUs (AMD EPYC).", "CCSD(T) in a quadruple-zeta basis, in PySCF, 12 runs (9 to 11 atoms): 339 to 4,857 s each on 16 vCPUs (AMD EPYC).", "search over the ions' shapes, conformers and spins, with the learned potential OrbMol-v2, 4 runs (3 to 11 atoms): 14 to 76 s each on 4 vCPUs (AMD EPYC).", "ωB97X-D3(BJ) relaxations of a cation, with its vibrations, and its single points in four functionals and with spin–orbit coupling, in PySCF (11 atoms): 1,503 s on 8 vCPUs (AMD EPYC).", "ωB97X-D3(BJ) relaxations of an anion, with its vibrations, and its single points in four functionals and with spin–orbit coupling, in PySCF (11 atoms): 1,716 s on 8 vCPUs (AMD EPYC).", "ωB97X-D3(BJ) relaxations of a neutral species, with its vibrations, and its single points in four functionals and with spin–orbit coupling, and its ions at that structure, its Hartree–Fock orbitals and its dipole in small fields, in PySCF, 4 runs (2 to 9 atoms): 21 to 1,462 s each on 4 vCPUs (AMD EPYC).", "CCSD(T) in a quadruple-zeta basis, in PySCF, 6 runs (3 atoms): 70 to 193 s each on 8 vCPUs (AMD EPYC).", "ωB97X-D3(BJ) relaxations of a cation, with its vibrations, and its single points in four functionals and with spin–orbit coupling, in PySCF, 4 runs (2 to 9 atoms): 26 to 1,373 s each on 4 vCPUs (AMD EPYC).", "ωB97X-D3(BJ) relaxations of an anion, with its vibrations, and its single points in four functionals and with spin–orbit coupling, in PySCF, 3 runs (3 to 9 atoms): 205 to 1,083 s each on 4 vCPUs (AMD EPYC).", "CCSD(T) in a quadruple-zeta basis, in PySCF, 5 runs (2 to 8 atoms): 7 to 119 s each on 4 vCPUs (AMD EPYC).", "ωB97X-D3(BJ) relaxations of an anion, in PySCF (2 atoms): 14 s on 4 vCPUs (AMD EPYC)."]}